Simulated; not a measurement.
{"formula": "Li5WBr8", "space_group": "Cmmm", "property": "a calculation that gave no result", "of": {"calculation": "magnetocrystalline anisotropy", "settings": {"functional": "r2SCAN", "self-consistent": false}}, "method": {"name": "magnetocrystalline anisotropy, for the crystal as relaxed in r²SCAN+U (U = 3 eV on W)", "program": "dft"}, "notes": ["The remaining notes are on the crystal's structure and ground state.", "The gap in r²SCAN+U may be too narrow, but a U on Mo or W can also open a gap in a crystal that is really a metal.", "The magnetic orders were compared without spin–orbit coupling, which is strong on W, and can change which is lowest.", "r²SCAN+U can choose the wrong magnetic order, or give one to a crystal that really has none."], "structure": {"cell": {"a": 7.791, "b": 10.944, "c": 7.785}, "sites": [["Li", "2a", 0, 0, 0], ["Li", "8m", 0.25, 0.25, 0.2309], ["W", "2d", 0, 0, 0.5], ["Br", "4i", 0, 0.2484, 0], ["Br", "4j", 0, 0.2403, 0.5], ["Br", "8o", 0.2378, 0, 0.2607]], "relaxed_in": "r²SCAN+U (U = 3 eV on W)", "starting_structure": "a guess, made by putting other elements into a structure that a learned potential had relaxed, and scaling its cell"}, "ground_state": {"method": "r²SCAN+U", "program": "dft", "energy_above_hull_meV_per_atom": 0, "magnetic_order": "antiferromagnetic"}, "notes_on_the_results": {"notes": ["The anisotropy is not settled, since second variation couldn't be solved, and self-consistent runs alone aren't made for an order of so low a symmetry. The finest k-mesh has 16 points, with a smearing of 0.05 eV."]}, "run_times": {"this_calculation": ["r²SCAN single point with force-theorem magnetic anisotropy, stopped by an error (28 atoms, 16 k-points, spin-polarised): 76 s on 16 vCPUs (Intel Xeon).", "r²SCAN single point (28 atoms, 16 k-points, spin-polarised): 36 s on 16 vCPUs (Intel Xeon).", "pymatgen, Ewald sums of magnetic dipoles: 1 s on 4 vCPUs (Intel Xeon).", "Together these used 30 vCPU-minutes."]}}